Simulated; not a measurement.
{"formula": "K2GeCl4F2", "space_group": "C2/m", "property": "effective masses", "method": {"name": "r²SCAN without spin–orbit coupling or phonons, as the bare bands' conductivity masses, averaged over each edge's carriers at 300 K", "program": "The DFT code and BoltzTraP2 26.3.1", "known_error": "In our tests against HSE06 with spin–orbit coupling, r²SCAN's mean masses were 8% off for the electrons of 12 semiconductors and 13% off for the holes of nine, which were mostly too light."}, "notes": ["A carrier's mass is the harmonic mean over directions.", "The distance to the next band is the least at one k-point, among the states within 0.1 eV of the edge.", "The remaining notes are on the crystal's structure and ground state.", "The gap of a halide in r²SCAN is typically 25 to 35% too narrow, by our tests."], "structure": {"cell": {"a": 11.123, "b": 6.87, "c": 6.834, "beta": 126.86}, "sites": [["K", "4i", 0.25, 0, 0.7931], ["Ge", "2a", 0, 0, 0], ["Cl", "8j", 0.0304, 0.237, 0.265], ["F", "4i", 0.1986, 0, 0.1437]], "relaxed_in": "r²SCAN", "starting_structure": "a calculated one, made by putting other elements into a structure from the Materials Project or the Crystallography Open Database and relaxing it with the learned potential PET-OMat"}, "values": {"electron_mass_mₑ": 0.79, "electron_masses_by_direction_mₑ": {"along b": 0.6, "at 2° from c": 0.7, "at 2° from the normal to the bc plane": 1.5}, "electron_density_of_states_mass_mₑ": 0.82, "effective_density_of_conduction_states_at_300_K_per_cm3": 1.9e+19, "conduction_bottom_at": "Γ", "distance_to_the_next_conduction_band_eV": 3.11, "hole_mass_mₑ": 1.7, "hole_masses_by_direction_mₑ": {"along b": 0.99, "along c": 1.4, "normal to the bc plane": 23}, "hole_density_of_states_mass_mₑ": 2.7, "effective_density_of_valence_states_at_300_K_per_cm3": 1.1e+20, "valence_top_at": "Γ", "distance_to_the_next_valence_band_eV": 0.52}, "ground_state": {"method": "r²SCAN", "program": "dft", "energy_above_hull_meV_per_atom": 25, "magnetic_order": "none"}, "run_times": {"this_property": ["r²SCAN single point with band energies (9 atoms, 48 k-points, bands at 74 k-points): 15 s on 4 vCPUs (Intel Xeon).", "r²SCAN single point with band energies, 4 runs (9 atoms, 48 k-points): from 5 s to 7 s (both of those: bands at 320 k-points) on 16 vCPUs (AMD EPYC), summing to 25 s.", "BoltzTraP2, band interpolation and Boltzmann transport (9 atoms, 2 bands, 586 irreducible k-points): 4 s on 4 vCPUs (AMD EPYC).", "Together these used 7.9 vCPU-minutes."]}}